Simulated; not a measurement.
{"formula": "Mg2Rh2IrZn5", "space_group": "P4/mbm", "property": "electric field gradients and quadrupole couplings", "method": {"name": "r²SCAN", "program": "dft", "known_error": "These runs use's own PAW data, which differ from the ground state's."}, "notes": ["The gradients are for atoms at rest. Vzz is the tensor's principal value of largest size. A coupling is the size of eQVzz/h, for the isotope's tabulated quadrupole moment Q (Stone, IAEA, INDC(NDS)-0833, 2021). A site's number counts its element's sites in the structure's order.", "Spin–orbit coupling is left out, which can move the gradients at and beside Ir. In our tests it moved some heavy elements' by next to nothing, and Bi's in Bi₂Se₃ by over half."], "caution": "Some of these results are doubtful; see the notes after them.", "structure": {"cell": {"a": 8.802, "c": 3.902}, "sites": [["Mg", "4g", 0.1712, 0.6712, 0], ["Rh", "4g", 0.3742, 0.8742, 0], ["Ir", "2a", 0, 0, 0], ["Zn", "2c", 0, 0.5, 0.5], ["Zn", "8j", 0.071, 0.1949, 0.5]], "relaxed_in": "r²SCAN", "starting_structure": "a calculated one from the Alexandria database"}, "values": {"sites": {"Mg": {"Vzz_1e21_V_per_m2": -3.56, "asymmetry": 0.89, "isotope": "25Mg", "quadrupole_coupling_size_MHz": 17.1, "highest_NQR_line_MHz": 4.62}, "Rh": {"Vzz_1e21_V_per_m2": -4.29, "asymmetry": 0.67}, "Ir": {"Vzz_1e21_V_per_m2": 4.02, "asymmetry": 0.0, "Vzz_axis": "along c", "isotope": "191Ir", "quadrupole_coupling_size_MHz": 79.2, "highest_NQR_line_MHz": 39.6}, "Zn1": {"Vzz_1e21_V_per_m2": 10.7, "asymmetry": 0.58, "isotope": "67Zn", "quadrupole_coupling_size_MHz": 31.6, "highest_NQR_line_MHz": 8.95}, "Zn2": {"Vzz_1e21_V_per_m2": 9.27, "asymmetry": 0.36, "isotope": "67Zn", "quadrupole_coupling_size_MHz": 27.3, "highest_NQR_line_MHz": 8.01}}}, "ground_state": {"method": "r²SCAN", "program": "dft", "energy_above_hull_meV_per_atom": 84, "magnetic_order": "none"}, "notes_on_the_results": {"notes": ["At Ir, a coarser mesh of k-points changes the gradient by 10%.", "By Löwdin's projections in the DFT code, Ir's d orbitals hold 8.58 electrons, and dxy + dx²−y² − (dxz + dyz)/2 − dz² is +0.06, with z along the axis of Vzz. These counts move charge from anions to cations, so they compare only between sites with like neighbours, and to about 0.03 electron. A positive imbalance makes Vzz more positive, but uneven p orbitals, which aren't counted, often outweigh it.", "The gradient at Ir is less sure than the known error says.", "At Mg, Rh, Zn1 and Zn2, a coarser mesh of k-points may change the gradient by up to a quarter, or by 0.04 × 10²¹ V/m² where it is small.", "Where the asymmetry is near 1, Vzz's sign and axis say little."]}, "run_times": {"this_property": ["r²SCAN single point with electric field gradients (20 atoms, 600 k-points): 73 s on 4 vCPUs (Intel Xeon).", "r²SCAN single point with electric field gradients on a coarser k-mesh as a check (20 atoms, 288 k-points): 72 s on 4 vCPUs (Intel Xeon).", "r²SCAN single point (20 atoms, 288 k-points): 51 s on 16 vCPUs (Intel Xeon).", "Together these used 23 vCPU-minutes."]}}